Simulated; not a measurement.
{"step": "SiF2I* → SiF2* + I*", "face": "CoSi(100)", "about": "Part of a network of reactions for the thermal atomic layer deposition of CoSi on itself. The slab was cut from the crystal at rev-vdW-DF2's lattice (a = 4.419 Å), and is 7.5 Å thick, with its lowest 50% of atoms held and Co and Si outermost. In rev-vdW-DF2 it had the lowest surface energy, by only 1 to 3%, of 29 endings of 6 low-index faces that aren't polar, each in its smallest cell, at chemical potentials midway between those of the film's equilibria with its two neighbouring solids. In rev-vdW-DF2's tests of this slab with Cl, CO and an adatom, a finer k-mesh than the energies' moved an energy of adsorption by up to 0.008 eV (0.5%), a wider cell (where the site was the same) by 0.005 eV (0.3%), and more held layers by 0.01 eV (0.7%), where the percentages are of those energies' mean size. The clean slab has no moment in rev-vdW-DF2, but r²SCAN+rVV10 has a magnetic state that is 20 meV an atom lower, which isn't used.", "method": "Plane-wave PAW DFT in our DFT code. rev-vdW-DF2 made the structures and vibrations, from starts that learned potentials proposed, and r²SCAN+rVV10, optB88-vdW and RPBE are single points on those structures. optB88-vdW is close kin to rev-vdW-DF2, so their agreement shows little, and RPBE has no dispersion, so it binds large fragments too weakly. A star marks what is adsorbed. Each fragment is alone in its cell on a clean face, where a film that grows is crowded and rough. Energies are electronic, with no zero-point energy unless they say so. The slab is Co48Si48, with its lowest 48 atoms held, in a cell of 1.17 nm² by 25 Å, with a dipole correction. Its k-mesh is 2×2 shifted for structures and 3×3 for energies, which are extrapolated from a Gaussian smearing of 0.2 eV. Each energy had a search for lower electronic states. rev-vdW-DF2's also tested for a magnet, and the other methods have spin only where it found one. Wavenumbers are with the slab held still, so by the reduced mass the stretch of a bond to one of its atoms is too low, by up to about half where that atom is much the lighter. Reactants and products are each at their lowest found, and apart, from runs that aren't among those timed here. Atoms count as bonded within 1.22 times the sum of their covalent radii plus 0.1 Å, and hollows of different stacking aren't told apart.", "search": "The learned potential PET-MAD began 18 scans and 40 guesses with the bonds half made, and refined the lowest, which it also tried at 24 other places. Another learned potential climbed from 32 copies of the lowest tops. DFT tried 4 of the lowest paths, and a lower one may exist. Moves between sites and conformers are taken to be faster than the step. One calculator jumped between all these structures, which is the likely cause of any warning on its trajectory's energy.", "known_errors": ["Against 15 barriers of small molecules on Ru, Rh, Ir and NiAl, derived from measurements (three are those of functionals that match molecular beams, one of them RPBE), the mean absolute error was 0.41 eV (46% of the mean size) in rev-vdW-DF2, 0.50 (55%) in r²SCAN+rVV10, 0.35 (39%) in optB88-vdW and 0.16 (18%) in RPBE. On average rev-vdW-DF2 put the 7 from the gas 0.56 eV (77%) too low, the 5 splittings on the surface 0.29 eV (31%) too low and the 3 recombinations 0.28 eV (22%) too high. In rev-vdW-DF2, 29 differences between them of over 0.2 eV (0.87 on average) were 58% off, and 86% had the right sign. So rev-vdW-DF2 missed our pass mark (0.2 eV and 25%, with differences under 50% off and 85% right in sign). RPBE met it. Trends between faces are barely tested. No measured case had a halogen, a precursor or a large ligand, or was on Mo or a silicide.", "A random 162 steps were searched again on PET-MAD alone, about three times as hard and from another seed. In rev-vdW-DF2 its top was over 0.1 eV lower (about 14% of a typical barrier) in 24, and that much higher in 11. Only 10 of the lower ones were converged saddles that lead to the products, and those were at most 0.5 eV lower.", "As a test of the program alone, VASP made r²SCAN+rVV10 single points on the same structures for 1099 steps of smaller fragments without spin. Its barriers differed from our DFT code's by a mean 0.004 eV (0.6% of their mean size), and by at most 0.03."], "outcome": "The top is a saddle that was converged on DFT's forces, with a negative curvature along its mode. DFT relaxations from its two sides gave the structures before and after it. Those could stop at 0.05 eV/Å, so either may be a shelf and no true minimum.", "top_above_the_reactants_eV": {"rev-vdW-DF2": 0.19, "r²SCAN+rVV10": 0.22, "optB88-vdW": 0.18, "RPBE": 0.14, "range": "0.08 eV, 44% of their mean size (0.04 eV without RPBE)"}, "reaction_energy_eV": {"rev-vdW-DF2": 0.18, "r²SCAN+rVV10": 0.17, "optB88-vdW": 0.19, "RPBE": 0.1, "range": "0.09 eV, 56% of their mean size (0.02 eV without RPBE)", "signs": "agree"}, "rates": {"about": "By transition-state theory, at kT/h over the highest in free energy of the top and the two sides, with no tunnelling, diffusion or count of equivalent paths. Where two fragments meet, a constant is per site, and is to be multiplied by both coverages. The adsorbate's atoms vibrate harmonically on a rigid slab, with imaginary modes and those under 50 cm⁻¹ raised to that, which understates the entropy of what is loosely bound.", "°C": [200, 300, 400], "forward": {"rev-vdW-DF2_zero_point_change_to_the_top_eV": -0.01, "rev-vdW-DF2_prefactor_over_the_top_at_300_°C_per_s": "6.7e+12", "log10_rate_constant_per_s": {"rev-vdW-DF2": [10.8, 11.2, 11.4], "r²SCAN+rVV10": [10.6, 11.0, 11.3], "optB88-vdW": [10.9, 11.3, 11.5], "RPBE": [11.3, 11.6, 11.8], "range": [0.7, 0.6, 0.5], "range_without_RPBE": [0.3, 0.3, 0.2]}}, "backward": {"rev-vdW-DF2_zero_point_change_to_the_top_eV": 0.0, "rev-vdW-DF2_prefactor_over_the_top_at_300_°C_per_s": "1.4e+12", "log10_rate_constant_per_s": {"rev-vdW-DF2": [11.9, 12.0, 12.0], "r²SCAN+rVV10": [11.7, 11.7, 11.8], "optB88-vdW": [12.2, 12.2, 12.2], "RPBE": [11.7, 11.7, 11.8], "range": [0.5, 0.5, 0.4], "range_without_RPBE": [0.5, 0.5, 0.4]}}}, "in_rev-vdW-DF2": {"apart": {"SiF2I*": "Si to 1 Co; I to 1 Co", "SiF2*": "Si to 1 Co and 1 Si", "I*": "I to 1 Co and 1 Si"}, "along_the_path": {"before": {"eV_against_the_top_on_the_structures_mesh": -0.17, "parting_Si2–I4_Å": 3.04, "bonded": "Si to 1 Co and 1 Si; I to 1 Co and 1 Si"}, "top": {"eV_against_the_top_on_the_structures_mesh": 0.0, "parting_Si2–I4_Å": 4.44, "bonded": "Si to 1 Co; I to 1 Co"}, "after": {"eV_against_the_top_on_the_structures_mesh": -0.06, "parting_Si2–I4_Å": 5.07, "bonded": "Si to 1 Co; I to 1 Co and 1 Si"}}, "at_the_top": {"bonds_to_the_slab_Å": {"Si2–Co(s)": [2.1], "I4–Co(s)": [2.53]}, "own_bonds_Å": {"F1–Si2": 1.6, "Si2–F3": 1.6}, "bader_charge_e": -0.12, "bader_charges_e": {"F1": -0.85, "Si2": 1.9, "F3": -0.85, "I4": -0.33}, "work_function_eV": {"clean": 4.79, "with_it": 5.36}, "d_band_centre_of_the_bonded_atoms_when_clean_eV": -1.05, "largest_move_of_a_slab_atom_Å": 0.11, "wavenumbers_cm-1": "30i 25 33 38 44 123 175 203 244 376 844 872", "structure_Å": "F1 0.00 0.00 3.19; Si2 1.01 0.61 2.11; F3 2.22 1.13 3.02; I4 3.91 -2.72 2.54; Co(s) 0.78 0.75 0.02; Co(s) 3.87 -2.38 0.03"}}, "run_times": ["a search for a fragment's poses with the learned potential PET-MAD (100 atoms): 544 s on 16 vCPUs (AMD EPYC).", "a search for a step's saddles with the learned potential PET-MAD (100 atoms): 952 s on 16 vCPUs (AMD EPYC).", "rev-vdW-DF2 search for a saddle and its ends in our DFT code, with the learned potential PET-MAD choosing the steps, 2 runs (100 atoms): 323 to 996 s each on 16 vCPUs (AMD EPYC).", "rev-vdW-DF2 relaxation of a slab in our DFT code (96 atoms): 26 s on 16 vCPUs (AMD EPYC).", "rev-vdW-DF2 single point on a slab in our DFT code, with a search for lower electronic states, 3 runs (96 to 100 atoms): 18 to 490 s each on 16 vCPUs (AMD EPYC).", "r²SCAN+rVV10 single point on a slab in our DFT code, with a search for lower electronic states, 2 runs (96 to 100 atoms): 173 to 337 s each on 16 vCPUs (AMD EPYC, Intel Xeon).", "optB88-vdW single point on a slab in our DFT code, with a search for lower electronic states, 2 runs (96 to 100 atoms): 42 to 69 s each on 16 vCPUs (AMD EPYC, Intel Xeon).", "RPBE single point on a slab in our DFT code, with a search for lower electronic states, 2 runs (96 to 100 atoms): 36 to 67 s each on 16 vCPUs (AMD EPYC, Intel Xeon).", "searches for saddles and their ends with a learned potential, and not DFT (100 atoms): 18 s on one shared H100.", "rev-vdW-DF2 force constants of an adsorbate by finite differences in our DFT code (100 atoms): 566 s on 16 vCPUs (Intel Xeon)."]}